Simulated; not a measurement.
{"formula": "BaC2O4·H2O", "space_group": "C2/m", "property": "orbital make-up of the electronic states", "method": {"name": "r²SCAN, with Löwdin's projections of the states", "program": "our DFT code", "known_error": "In our tests on 61 crystals, our DFT code and VASP agreed within 0.05 eV on a centre and 1 point on a share nine times in ten, but another choice of orbitals often changes a share by 10 to 60% of itself, and typically moves a centre by 0.1 eV, or by 0.3 for an early metal's d and 0.7 for a metal's p."}, "notes": ["Our DFT code projects the states on free atoms' orbitals, made orthogonal by Löwdin's method, and our own script averages over energy, so counts and shares are approximate.", "A shell's centre is the mean energy of the middle 80% of its filled states, over all its element's atoms, and its marks are the means around their 10% and 90% points. Its count includes its share of the bonds, so a formally empty shell has one too.", "Energies are from the valence-band top, and states are counted down to −12 eV, or −17 for Ba 5p. A shell may have gaps between its marks, so its centre is a mean and needn't be a level. Weight in a distant band can pull a mark far out, and the centre too.", "The shares of the highest filled and the lowest empty state are means over any states that are degenerate with them. Those within 0.3 eV can differ, since a flatter band nearby can outweigh that state.", "The rest of the states lies in shells that aren't named, such as most elements' outer s, or in no orbital, as between the atoms. Most metals' empty p shells aren't projected on, so their neighbours' counts and shares take in part of that weight.", "The empty d shell of Ba is projected on for the shares, and not for the counts.", "The d shell of Ba is wide enough to take in part of the neighbours' states, so its weight in the filled states can be too high.", "These states are calculated without spin–orbit coupling, which would split Ba 5p.", "The remaining notes are on the crystal's structure and ground state.", "The gap in r²SCAN is typically 20 to 30% too narrow, by our tests."], "caution": "Some of these results are doubtful; see the notes after them.", "values": {"filled_shells": {"Ba 5p": {"electrons_per_atom": 6.0, "centre_eV": -10.26, "lower_mark_eV": -10.7, "upper_mark_eV": -8.7}, "H 1s": {"electrons_per_atom": 0.4, "centre_eV": -7.33, "lower_mark_eV": -8.0, "upper_mark_eV": -3.6}, "C 2p": {"electrons_per_atom": 1.9, "centre_eV": -6.13, "lower_mark_eV": -10.4, "upper_mark_eV": -2.6}, "O 2p": {"electrons_per_atom": 4.8, "centre_eV": -3.2, "lower_mark_eV": -7.2, "upper_mark_eV": -0.5}}, "shares_within_0.3_eV_of_the_valence_band_top_percent": {"O 2p": 83, "C 2p": 8, "Ba 5d": 2, "the rest": 7}, "shares_within_0.3_eV_of_the_conduction_band_bottom_percent": {"O 2p": 46, "C 2p": 43, "Ba 5d": 5, "the rest": 6}, "shares_of_the_highest_filled_state_percent": {"O 2p": 80, "C 2p": 9, "Ba 5d": 2, "the rest": 9}, "shares_of_the_lowest_empty_state_percent": {"O 2p": 44, "C 2p": 41, "Ba 5d": 8, "H 1s": 1, "the rest": 7}}, "structure": {"cell": {"a": 10.147, "b": 7.929, "c": 6.897, "beta": 122.48}, "sites": [["Ba", "4i", 0.2172, 0, 0.3179], ["H", "8j", 0.0462, 0.3975, 0.828], ["C", "8j", 0.1385, 0.0989, 0.7619], ["O", "4i", 0.475, 0, 0.263], ["O", "8j", 0.0879, 0.1676, 0.8742], ["O", "8j", 0.1857, 0.1708, 0.6487]], "relaxed_in": "r²SCAN", "starting_structure": "a measured one, of the deuterated compound, from the Crystallography Open Database"}, "ground_state": {"method": "r²SCAN", "program": "our DFT code", "energy_above_hull_meV_per_atom": 46, "magnetic_order": "none"}, "notes_on_the_results": {"notes": ["What a shell has below the lowest energy that is counted, as in the 2s bands of N, O and F, is left out, so its count can be short. That limit may run through a band here, so the marks and centres of C 2p may depend on it.", "The highest energy at which Ba 5p holds most of the states is −9.89 eV, with no empty range between that and the next filled states."]}, "run_times": {"this_property": ["Our DFT code, r²SCAN single point with density of states, 2 runs (20 atoms, 5×5×5 k-mesh, 10×10×10 k-mesh for the density of states): 33 to 35 s each on 16 vCPUs (AMD EPYC).", "Of these, the runs added for the analysis of the shells (methods run: r²SCAN) used 8.8 vCPU-minutes.", "Of these, the runs added for the analysis of the band edges (methods run: r²SCAN) used 9.3 vCPU-minutes.", "A calculation may also rest on runs that weren't added for it."]}}